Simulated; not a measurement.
{"formula": "CaPb2Sn3Se6", "space_group": "C2/m", "property": "Bader charges", "method": {"name": "r²SCAN+rVV10, with Bader's analysis of the density", "program": "our DFT code", "known_error": "In our tests on over 100 crystals, our DFT code's and VASP's mean charges of an element differed by 0.01 e in the median, and by about 0.3 e at most, in perchlorates, where our DFT code's match a calculation with all the electrons."}, "notes": ["Sites are numbered by element in the order of the structure's list, and are given only where an element's atoms differ by 0.05 e or more.", "A Bader charge is not an oxidation state: in a salt it's usually smaller, and in an alloy it also counts how the atoms share the space.", "Our own script averages the atoms' charges, and gives any maximum of the density on a bond between two like atoms of a non-metal or metalloid to those atoms.", "The values leave out spin–orbit coupling.", "The remaining notes are on the crystal's structure and ground state.", "The ground state's two gaps alone don't show whether spin–orbit coupling has inverted the bands.", "Without spin–orbit coupling, the gap in r²SCAN+rVV10 of a compound of Pb, Bi or Po can be far wider than the real one, as it is in PbTe and Bi₂Te₃.", "With spin–orbit coupling a gap in r²SCAN+rVV10 is usually too narrow, unless the bands are inverted, so it needn't be nearer the real one than the gap without."], "values": {"mean_charges_e": {"Ca": 1.49, "Pb": 0.91, "Sn": 0.96, "Se": -1.03}, "charges_of_unlike_sites_e": {"Se1": -1.03, "Se2": -0.93, "Se3": -1.13}, "mean_basin_volumes_Å3": {"Ca": 14.2, "Pb": 25.6, "Sn": 23.7, "Se": 32.4}}, "structure": {"cell": {"a": 18.645, "b": 4.264, "c": 8.557, "beta": 103.22}, "sites": [["Ca", "2a", 0, 0, 0], ["Pb", "4i", 0.3334, 0, 0.6679], ["Sn", "2c", 0, 0, 0.5], ["Sn", "4i", 0.3358, 0, 0.165], ["Se", "4i", 0.163, 0, 0.074], ["Se", "4i", 0.1646, 0, 0.5856], ["Se", "4i", 0.497, 0, 0.2432]], "relaxed_in": "r²SCAN+rVV10", "starting_structure": "a calculated one from the Alexandria database"}, "ground_state": {"method": "r²SCAN+rVV10", "program": "our DFT code", "energy_above_hull_meV_per_atom": 43, "magnetic_order": "none"}, "run_times": {"this_property": ["Our DFT code, r²SCAN+rVV10 single point with Bader charges (12 atoms, 135 k-points): 30 s on 16 vCPUs (Intel Xeon)."]}}